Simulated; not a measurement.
{"formula": "VMoB4", "space_group": "Immm", "property": "magnetic ground state among collinear orders", "method": {"name": "r²SCAN", "program": "dft", "known_error": "On metals of V to Ni other than oxides and halides in our tests, it told rightly whether a magnet has a net moment or is an antiferromagnet in 82 of 96, made strong magnets' net moments 14% too large on average, and gave moments to 13 of 22 that have no magnetic order. Its competing phases and elements may have used any of our builds. Put on one zero, their energies agreed within 0.13 meV per atom in nine of ten, but about one magnetic run in fifty ended in another state."}, "notes": ["The moments are spins alone, and a site's is that within a sphere whose radius is about 0.4 of its atom's shortest bond.", "Plain r²SCAN's moments in the antiferromagnetic metals that we tested were about right where the measured ones are large, but 1 to 2 μB too high where those are about 2 μB or less. Plain r²SCAN also gives moments, small or large, to many metals that have no magnetic order."], "caution": "Some of these results are doubtful; see the notes after them.", "values": {"magnetic_order": "antiferromagnetic", "kind_of_order_is_decided_in_this_method": false, "net_moment_μB_per_formula_unit": 0.0, "site_moments_μB": {"V": [0.32, -0.32], "Mo": [0.04, -0.04]}, "list_of_orders": [{"order": "the ground state's order (spins opposed in all of the V–V pairs at 3.02 Å)", "energy_meV_per_magnetic_atom": -1.7}, {"order": "no moments", "energy_meV_per_magnetic_atom": 0}]}, "structure": {"cell": {"a": 3.023, "b": 5.246, "c": 6.263}, "sites": [["V", "2a", 0, 0, 0], ["Mo", "2c", 0.5, 0.5, 0], ["B", "8l", 0, 0.3339, 0.2541]], "relaxed_in": "r²SCAN", "starting_structure": "a calculated one from the Alexandria database"}, "ground_state": {"method": "r²SCAN", "program": "dft", "energy_above_hull_meV_per_atom": 94}, "notes_on_the_results": {"notes": ["By their coarse meshes of k-points, the list's energies can be several meV off.", "The magnetic order is undecided, since the lowest states are too close to rank with confidence. The values are for one of them. Spins are opposed in all of the V–V pairs at 3.02 Å and in half at 4.36 Å. The spins form alternating (110) layers, 2.6 Å apart. Only some starts reach its moments, and DFT often gives such a metal moments that the real one lacks, so this one's may not be real.", "This is the lowest state found from eight collinear starts. The list's distances and energies, per V, are from rougher runs with fewer k-points, on the structure relaxed from parallel spins. With the two compared states relaxed and with the full k-points, this state lies 1.0 meV per V below parallel spins."]}}